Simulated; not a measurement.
{"formula": "Re2PCl13", "space_group": "P2_1/m", "property": "refractive index and optical absorption", "method": {"name": "r²SCAN+rVV10 by independent particles, moved to HSE06's gap, without excitons, local fields, phonons or spin–orbit coupling", "program": "dft", "known_error": "We have no test on magnets, and in our tests on 54 other crystals with direct gaps over 1.2 eV, it missed the refractive index measured below the gap by 3% on average."}, "notes": ["In a magnet one shift for all transitions is crude, and those within an ion's own shell, which colour many such crystals, are missing. If p, d or f levels of Re form a band edge, spin–orbit coupling mixes them, which can brighten a weak or forbidden transition, though not one that parity forbids.", "Spin–orbit coupling, which is left out, may change the gap and this spectrum.", "The onsets share the error of HSE06's gap. In our one test on a magnet of a 4d or 5d metal HSE06's gap was about 2 eV wider than the measured one, and in 44 magnetic insulators of 3d metals it missed by 0.7 eV on average.", "Coordinates of k are in the reciprocal axes of the conventional cell.", "The remaining notes are on the crystal's structure and ground state.", "Without a U, the gap in r²SCAN+rVV10 of a compound with moments on an open d shell can be several times too narrow.", "With spin–orbit coupling a gap in r²SCAN+rVV10 is usually too narrow, so it needn't be nearer the real one than the gap without.", "The magnetic orders were compared without spin–orbit coupling, which is strong on Re, and can change which is lowest.", "r²SCAN+rVV10 can choose the wrong magnetic order, or give one to a crystal that really has none."], "values": {"refractive_index_at_long_wavelengths": 2.01, "electronic_permittivity": 4.05, "refractive_index_at_589_nm": 2.11, "refractive_index_at_589_nm_by_polarisation": {"at 38° from a": 2.02, "along b": 2.03, "at 29° from c": 2.28}, "birefringence_at_long_wavelengths": 0.189, "birefringence_at_589_nm": 0.267, "abbe_number": 11, "onset_of_direct_absorption_at_1_per_μm_eV": 2.85, "onset_above_band_gap_eV": 0.08, "onset_of_direct_absorption_at_10_per_μm_eV": 3.64, "direct_absorption_at_589_nm_per_μm": 0, "efficiency_of_an_ideal_solar_cell_0.5_μm_thick_by_direct_absorption_percent": 6.1}, "structure": {"cell": {"a": 8.596, "b": 10.427, "c": 9.301, "beta": 99.82}, "sites": [["Re", "2e", 0.1713, 0.25, 0.095], ["Re", "2e", 0.3255, 0.25, 0.8653], ["P", "2e", 0.7431, 0.25, 0.5084], ["Cl", "2e", 0.1958, 0.25, 0.6248], ["Cl", "2e", 0.4579, 0.25, 0.1157], ["Cl", "2e", 0.5136, 0.25, 0.4786], ["Cl", "2e", 0.8227, 0.25, 0.7165], ["Cl", "2e", 0.8998, 0.25, 0.0699], ["Cl", "4f", 0.1473, 0.0806, 0.9145], ["Cl", "4f", 0.1846, 0.5976, 0.5833], ["Cl", "4f", 0.1937, 0.0934, 0.2719], ["Cl", "4f", 0.4944, 0.0915, 0.818]], "relaxed_in": "r²SCAN+rVV10", "starting_structure": "a measured one from the Crystallography Open Database"}, "ground_state": {"method": "r²SCAN+rVV10", "program": "dft", "energy_above_hull_meV_per_atom": 0, "magnetic_order": "antiferromagnetic"}, "notes_on_the_results": {"notes": ["Every transition is moved up by 1.09 eV, which makes the least direct gap 2.79 eV, as in HSE06. That is also its band gap, to within 0.02 eV.", "The transition across r²SCAN+rVV10's least direct gap, at the zone-boundary point k = (0.5, 0.5, −0.5), is forbidden or nearly so: its Kane energy 2|p|²/m is under 0.01 eV. The first transition at that point whose mean Kane energy is 1 eV or more lies 1.00 eV higher.", "The polarisations' onsets lie close together: their spread, from where one reaches 1 per μm to where all do, is 0.05 eV.", "Up to 10 eV, the mean ε₂, smoothed by 0.1 eV, has 7 peaks, of which the lowest in energy and the most prominent are 0.77 at 3.0 eV, 4.7 at 3.8 eV, 2.5 at 6.3 eV and 5.8 at 8.3 eV.", "Sunlight (AM1.5G) offers 3.3 mA/cm² above the band gap of 2.77 eV, of which a film 500 nm thick on a mirror, with no reflection at its front, absorbs 2.7. With only the radiative loss of a perfect absorber with that gap, a film's efficiency would be 6.1%."]}, "run_times": {"this_property": ["HSE06 single point with band energies (32 atoms, 8 k-points, bands at 6 k-points, spin-polarised): 2.3 min on 32 vCPUs (AMD EPYC).", "r²SCAN+rVV10 single point with independent-particle optics (32 atoms, 48 k-points, 24-point k-mesh for the optics, 294 bands, k·p interpolation between the k-points, spin-polarised): 4.2 min on 16 vCPUs (Intel Xeon).", "r²SCAN+rVV10 single point with independent-particle optics (32 atoms, 48 k-points, 1 k-point for the optics, 76 empty bands, spin-polarised): 2.4 min on 16 vCPUs (AMD EPYC).", "Together these used 3.0 vCPU-hours."]}}